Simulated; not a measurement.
{"property": "segregation of a dopant, solute or vacancy to a planar fault", "host": "Ir", "host_structure": "fcc", "fault": "coherent twin boundary on (1 1 1)", "guest": "Ca on a site of Ir", "series": ["Guests on sites of Ir at the coherent twin boundary on (1 1 1) in fcc Ir"], "definition": "A segregation energy is that of the cell with the guest at a site, less that with it at the reference, 8.9 Å from the fault's middle. A negative one means that the fault binds the guest.", "method": "r²SCAN, with plane waves and PAW, in a fixed periodic cell of 192 sites, in which the faults lie 18 Å apart and the guest 9.4 Å from its images. The learned potential PET-MAD, which knows no charge, relaxed 15 starts, with the guest or its neighbours pushed off each site. r²SCAN relaxed every atom, from each ideal site, keeping each start's symmetry. The plane waves faded out smoothly about a cutoff of 570 eV, with Gaussian smearing of 0.2 eV, and energies are taken to zero width. It was relaxed on 4×4×1 k-points, and its energy is on 7×7×2. The DFT code's search for lower electronic states ran on each final structure, on the coarser mesh, and included magnetic ones. PBEsol and RPBE repeated the main sites as single points on r²SCAN's structures, at 330 and 330 eV. The structures were scaled by 0.996 for PBEsol and 1.011 for RPBE, which brings the pure host to that functional's own volume. There is no spin–orbit coupling, and no vibration or temperature. Neighbours are listed out to 3.32 Å, or to 1.22 times the nearest one's distance if that is more.", "known_errors": "No segregation energy has been checked directly. The changes that they imply in an intrinsic fault's energy missed their check against four measured alloys of Cu and Ag, with 5 to 10% of solute: all fell, as measured, but the median error was 75% (8 mJ/m²), and the three of Cu fell too far. Wider or longer cells, or denser k-meshes, moved the energies of ten substitutional solutes in nonmagnetic elemental metals by 0.005 eV (5%) on average, and at most by 0.02. Larger cells weren't tried in compounds. A search with three times the starts and no symmetry changed one of 13 cases drawn at random, none of them an interstitial, by over 0.01 eV. That was Ni in TiN, by 0.06, which can leave its site in several directions. A metal's expansion is an estimate, corrected by the finer mesh's stress and a guessed stiffness, and can differ by 0.05 Å from its relaxed structure's.", "doubts": ["Some of these results are doubtful; see the notes after them."], "segregation_energy_on_the_site_nearest_the_fault's_middle_eV": {"r2SCAN": -0.156, "PBEsol": -0.154, "RPBE": -0.141}, "agreement": "The methods agree on the sign. They span 0.015, or 10% of their mean size.", "lowest_site_near_the_fault": {"height_ang": -2.23, "segregation_energy_eV": {"r2SCAN": -0.172, "PBEsol": -0.145, "RPBE": -0.138}}, "sites": [{"height_ang": 0.0, "segregation_energy_eV": {"r2SCAN": -0.156, "PBEsol": -0.154, "RPBE": -0.141}, "r2SCAN": {"without_the_guest": {"stacking": "hexagonal", "neighbours_ang": "6 Ir at 2.719, 6 Ir at 2.727", "bader_charge_e": -0.02}, "neighbours_ang": "12 Ir at 2.774", "move_off_the_site_ang": 0.0, "bader_charge_e": 1.2, "segregation_on_the_coarser_mesh_eV": -0.168}}, {"height_ang": -2.23, "segregation_energy_eV": {"r2SCAN": -0.172, "PBEsol": -0.145, "RPBE": -0.138}, "r2SCAN": {"without_the_guest": {"stacking": "cubic", "neighbours_ang": "3 Ir at 2.710, 6 Ir at 2.719, 3 Ir at 2.727", "bader_charge_e": 0.01}, "neighbours_ang": "6 Ir at 2.760, 3 Ir at 2.774, 3 Ir at 2.799", "move_off_the_site_ang": 0.04, "bader_charge_e": 1.2, "segregation_on_the_coarser_mesh_eV": -0.171}}, {"height_ang": -4.44, "segregation_energy_eV": {"r2SCAN": 0.084}, "r2SCAN": {"without_the_guest": {"stacking": "cubic", "neighbours_ang": "3 Ir at 2.710, 9 Ir at 2.720", "bader_charge_e": 0.0}, "neighbours_ang": "6 Ir at 2.761, 6 Ir at 2.778", "move_off_the_site_ang": 0.01, "bader_charge_e": 1.2, "segregation_on_the_coarser_mesh_eV": 0.076}}, {"height_ang": -6.66, "segregation_energy_eV": {"r2SCAN": 0.03}, "r2SCAN": {"without_the_guest": {"stacking": "cubic", "neighbours_ang": "12 Ir at 2.720", "bader_charge_e": 0.0}, "neighbours_ang": "6 Ir at 2.762, 6 Ir at 2.784", "move_off_the_site_ang": 0.0, "bader_charge_e": 1.2, "segregation_on_the_coarser_mesh_eV": 0.039}}, {"height_ang": -8.88, "role": "the reference", "stands_at_eV": 0.0, "r2SCAN": {"without_the_guest": {"stacking": "cubic", "neighbours_ang": "12 Ir at 2.719", "bader_charge_e": 0.0}, "neighbours_ang": "6 Ir at 2.762, 6 Ir at 2.782", "move_off_the_site_ang": 0.0, "bader_charge_e": 1.2}}], "change_in_the_fault's_energy_for_each_percent_of_those_sites_mJ_per_m2": {"about": "It's an estimate for dilute guests spread at random, with no segregation. One part sums the energies on the 5 atomic planes of Ir nearest the fault, and is uncertain by about 3.8, from the reference alone. The other is from the fault's own stress, as each per cent changes the lattice by +0.136%, taken as alike along all axes.", "r2SCAN": -9.6, "its_parts": {"from_the_sites": -8.4, "from_the_lattice": -1.2}}, "relaxation_volume_at_the_reference_from_the_cell's_pressure_r2SCAN_ang3": 5.8, "clean_fault_r2SCAN": {"energy_mJ_per_m2": 203, "expansion_along_the_normal_ang": 0.0, "volume_for_each_site_ang3": 14.22}, "perfect_crystal_r2SCAN": {"space_group": "Fm-3m (225)", "unstrained_cell_to_which_the_indices_refer": {"a_ang": 3.845, "b_ang": 3.845, "c_ang": 3.845, "alpha": 90.0, "beta": 90.0, "gamma": 90.0}, "bulk_modulus_at_fixed_shape_and_sites_GPa": 377}, "structures_r2SCAN": {"about": "The atoms are those nearest the guest, in Å from it, with z along the fault's normal.", "cell_ang": [[8.157, -4.709, 0.0], [0.0, 9.419, 0.0], [0.0, 0.0, 35.528]], "at_a_height_of_0.0_ang": ["Ca 0.000 0.000 0.000", "Ir 1.387 2.400 0.000", "Ir 2.772 0.001 0.000", "Ir -1.385 -2.401 0.000", "Ir 1.385 -2.401 0.000", "Ir -2.772 0.001 0.000", "Ir -1.387 2.400 0.000", "Ir -1.385 0.800 -2.268", "Ir -1.385 0.800 2.268", "Ir 0.000 -1.600 -2.268", "Ir 0.000 -1.600 2.268", "Ir 1.385 0.800 -2.268", "Ir 1.385 0.800 2.268", "Ir -2.702 -1.560 -2.221", "Ir -2.702 -1.560 2.221", "Ir 2.702 -1.560 -2.221", "Ir 2.702 -1.560 2.221", "Ir 0.000 3.120 -2.221", "Ir 0.000 3.120 2.221", "Ir -4.076 -2.354 0.000", "Ir 0.000 4.707 0.000", "Ir 4.076 -2.354 0.000", "Ir -1.360 -0.785 -4.446", "Ir -1.360 -0.785 4.446", "Ir 0.000 1.570 -4.446", "Ir 0.000 1.570 4.446", "Ir 1.360 -0.785 -4.446", "Ir 1.360 -0.785 4.446", "Ir -2.720 3.139 -2.240", "Ir -2.720 3.139 2.240"], "at_the_reference": ["Ca 0.000 0.000 0.000", "Ir 1.381 2.392 0.000", "Ir 2.762 0.000 0.000", "Ir -1.381 -2.392 0.000", "Ir 1.381 -2.392 0.000", "Ir -2.762 0.000 0.000", "Ir -1.381 2.392 0.000", "Ir 1.388 0.801 -2.275", "Ir -1.388 -0.801 2.275", "Ir 1.388 -0.801 2.275", "Ir 0.000 -1.602 -2.275", "Ir 0.000 1.602 2.275", "Ir -1.388 0.801 -2.275", "Ir 2.703 1.561 2.211", "Ir -2.703 -1.561 -2.211", "Ir 0.000 -3.122 2.211", "Ir 2.703 -1.561 -2.211", "Ir -2.703 1.561 2.211", "Ir 0.000 3.122 -2.211", "Ir 4.078 2.355 0.000", "Ir 0.000 4.709 0.000", "Ir 4.078 -2.355 0.000", "Ir 2.721 -3.140 2.228", "Ir 1.359 -3.926 -2.228", "Ir -1.359 3.926 2.228", "Ir -2.721 3.140 -2.228", "Ir 1.360 0.785 4.455", "Ir -1.360 -0.785 -4.455", "Ir 0.000 -1.571 4.455", "Ir 1.360 -0.785 -4.455"]}, "notes_on_the_results": {"doubts": ["The two farthest sites differ by 0.030 eV, or 17% of the largest energy near the fault, so the reference is that uncertain."]}, "run_times": ["r²SCAN relaxation of the perfect crystal, in the DFT code (1 atoms): 14 s on 8 vCPUs (AMD EPYC).", "r²SCAN relaxation of a fault, with single points of it and of the perfect crystal, in the DFT code, in which at least one calculation stopped for want of memory (16 atoms): 831 s on 16 vCPUs (AMD EPYC).", "a search of a guest's sites and forms on the learned potential PET-MAD (192 atoms): 67 s on 16 vCPUs (AMD EPYC).", "r²SCAN runs of the wide cell without a guest, in the DFT code (192 atoms): 127 s on 16 vCPUs (AMD EPYC).", "r²SCAN runs of the wide cell without a guest, in the DFT code (192 atoms): 569 s on 32 vCPUs (AMD EPYC).", "r²SCAN relaxation and single point of a guest at one site, in the DFT code, 5 runs (192 atoms): 2,854 to 5,812 s each on 32 vCPUs (AMD EPYC, Intel Xeon).", "PBEsol search for the perfect crystal's volume, in the DFT code (1 atoms): 5 s on 8 vCPUs (AMD EPYC).", "PBEsol single points on r²SCAN's structures, in the DFT code, 3 runs (192 atoms): 722 to 1,881 s each on 16 vCPUs (AMD EPYC, Intel Xeon).", "RPBE search for the perfect crystal's volume, in the DFT code (1 atoms): 4 s on 8 vCPUs (AMD EPYC).", "RPBE single points on r²SCAN's structures, in the DFT code, 3 runs (192 atoms): 608 to 2,094 s each on 16 vCPUs (AMD EPYC, Intel Xeon)."]}